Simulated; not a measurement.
{"formula": "BiTiAsO5", "space_group": "P-1", "property": "one free layer's structure and bands, and the energy to peel it off the crystal", "method": {"name": "r²SCAN+rVV10, with HSE06 for the gap that is marked so", "program": "dft", "known_error": "In our tests its exfoliation energies lay within the wide scatter of measurements for three crystals and 35% under the one measurement for a fourth, the gaps of 11 monolayers were on average a fifth narrower than tunnelling spectra give on a substrate (which itself narrows them), and the ionisation energies of three dichalcogenides were within 0.15 eV of the usual values on a substrate, so that with the narrow gaps their affinities came out 0.4 to 0.6 eV too large, while wide-gap BN's ionisation energy was 1.5 eV too small. Those tests were all without HSE06."}, "notes": ["Here k is in the reciprocal vectors of the layer's cell.", "The layer's other figures leave out spin–orbit coupling.", "The shortest contact between the crystal's layers is O–O.", "The layer was relaxed with about 14 Å of vacuum between its images, keeping its symmetry, and wasn't tested for distortions or unstable vibrations. Its cell is converged to about 0.3% by its stress, with any steps made between relaxations in fixed cells.", "The space group and the ground state are the bulk crystal's, as are the sizes of the errors in the later notes, though their warnings about the method hold for the layer too.", "The remaining notes are on the crystal's structure and ground state.", "Without spin–orbit coupling, a wide gap in r²SCAN+rVV10 of an oxide of Bi is typically within about 10% of the measured edge of absorption."], "caution": "Some of these results are doubtful; see the notes after them.", "values": {"exfoliation_energy_meV_per_Å2": 18.8, "exfoliation_energy_meV_per_atom": 38, "layer_band_gap_eV": 3.21, "layer_gap_is_direct": false, "layer_least_direct_gap_eV": 3.39, "layer_valence_top_at": "k = (0, 0.5)", "layer_conduction_bottom_at": "k = (0.5, 0)", "layer_band_gap_hse06_eV": 4.31, "layer_band_gap_with_spin_orbit_eV": 3.13, "layer_ionisation_energy_eV": 6.28, "layer_electron_affinity_eV": 3.07, "layer_magnetic_order": "none", "layer_thickness_between_outermost_nuclei_Å": 4.76, "layer_strain_when_freed_percent": {"least": -1.2, "greatest": 0.8}, "layer_spacing_in_the_crystal_Å": 6.91, "shortest_contact_between_layers_Å": 2.89}, "structure": {"free_layer": {"layer_group_in_its_standard_setting": "p-1", "cell": {"a": 5.08, "b": 6.729, "gamma": 110.31}, "columns": ["element", "x", "y", "height_Å"], "atoms": [["Bi", 0.979, 0.5961, -1.688], ["Bi", 0.021, 0.4039, 1.688], ["Ti", 0.3684, 0.287, -0.981], ["Ti", 0.6316, 0.713, 0.981], ["As", 0.7183, 0.9994, -2.154], ["As", 0.2817, 0.0006, 2.154], ["O", 0.5477, 0.4325, -2.378], ["O", 0.9892, 0.2393, -1.66], ["O", 0.4225, 0.0297, -1.367], ["O", 0.7896, 0.8339, -0.935], ["O", 0.2738, 0.5439, -0.048], ["O", 0.7262, 0.4561, 0.048], ["O", 0.2104, 0.1661, 0.935], ["O", 0.5775, 0.9703, 1.367], ["O", 0.0108, 0.7607, 1.66], ["O", 0.4523, 0.5675, 2.378]], "relaxed_in": "r²SCAN+rVV10"}, "bulk_crystal": {"cell": {"a": 5.085, "b": 6.708, "c": 7.444, "alpha": 69.3, "beta": 77.16, "gamma": 70.77}, "sites": [["Bi", "2i", 0.0667, 0.1798, 0.2544], ["Ti", "2i", 0.348, 0.1609, 0.6421], ["As", "2i", 0.3179, 0.6083, 0.1881], ["O", "2i", 0.0458, 0.8285, 0.2552], ["O", "2i", 0.2241, 0.3817, 0.3764], ["O", "2i", 0.2727, 0.949, 0.5059], ["O", "2i", 0.3967, 0.3892, 0.7142], ["O", "2i", 0.4817, 0.9325, 0.8399]], "relaxed_in": "r²SCAN+rVV10", "starting_structure": "a calculated one from the Open Quantum Materials Database"}}, "ground_state": {"method": "r²SCAN+rVV10", "program": "dft", "energy_above_hull_meV_per_atom": 73, "magnetic_order": "none"}, "notes_on_the_results": {"notes": ["Where the edges lie is less sure than the gap, since other valleys may come close.", "In HSE06, by the DFT code, at the same positions and without spin–orbit coupling, the layer's gap is 4.31 eV, indirect by 0.13 eV. The crystal's gap in HSE06 is 3.40 eV.", "In the DFT code's r²SCAN+rVV10, the layer's gap is 3.13 eV with spin–orbit coupling and 3.21 eV without.", "The remaining notes are on the crystal's structure and ground state.", "Started from a learned potential's guess instead, DFT relaxes the crystal into another form, with space group P-1 and 13.48 Å³ per atom, which is 25 meV per atom lower, and which the energy above the hull doesn't count."]}, "run_times": {"this_property": ["r²SCAN+rVV10 single point, 12 runs (16 atoms): from 5 s to 12 s (both of those: 80 k-points) on 16 vCPUs (AMD EPYC), summing to 97 s.", "r²SCAN+rVV10 single point, 2 runs (16 atoms, cell with vacuum): 14 s (12 k-points) and 16 s (20 k-points) on 4 vCPUs (AMD EPYC).", "r²SCAN+rVV10 relaxation in a fixed cell, 5 runs (16 atoms, 20 k-points, cell with vacuum): from 11 s to 17 s (both of those: 6 steps) on 16 vCPUs (AMD EPYC), summing to 74 s.", "r²SCAN+rVV10 single point with band energies, 4 runs (16 atoms, 20 k-points, cell with vacuum): from 14 s to 19 s (both of those: bands at 49 k-points) on 16 vCPUs (AMD EPYC), summing to 66 s.", "HSE06 single point with band energies (16 atoms, 12 k-points, bands at 4 k-points, cell with vacuum): 18 s on 32 vCPUs (AMD EPYC).", "HSE06 single point with band energies (16 atoms, 48 k-points, bands at 4 k-points): 22 s on 16 vCPUs (AMD EPYC).", "r²SCAN+rVV10+SOC single point with band energies (16 atoms, 12 k-points, bands at 14 k-points, cell with vacuum): 34 s on 16 vCPUs (AMD EPYC).", "Together these used 90 vCPU-minutes."]}}